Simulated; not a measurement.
{"formula": "K2AlBr5", "space_group": "I4mm", "property": "effective masses", "method": {"name": "r²SCAN+rVV10 without spin–orbit coupling or phonons, as the bare bands' conductivity masses, averaged over each edge's carriers at 300 K", "program": "The DFT code and BoltzTraP2 26.3.1", "known_error": "In our tests against HSE06 with spin–orbit coupling, r²SCAN's mean masses were 8% off for the electrons of 12 semiconductors and 13% off for the holes of nine, which were mostly too light."}, "notes": ["A carrier's mass is the harmonic mean over directions.", "The distance to the next band is the least at one k-point, among the states within 0.1 eV of the edge.", "The remaining notes are on the crystal's structure and ground state.", "The gap of a halide in r²SCAN+rVV10 is typically 25 to 35% too narrow, by our tests."], "values": {"electron_mass_mₑ": 0.49, "electron_masses_by_direction_mₑ": {"in the ab plane": 0.45, "along c": 0.62}, "electron_density_of_states_mass_mₑ": 0.48, "effective_density_of_conduction_states_at_300_K_per_cm3": 8.4e+18, "conduction_bottom_at": "Γ", "distance_to_the_next_conduction_band_eV": 1.21, "hole_mass_mₑ": 2.7, "hole_masses_by_direction_mₑ": {"in the ab plane": 2.2, "along c": 5.2}, "hole_density_of_states_mass_mₑ": 3.8, "effective_density_of_valence_states_at_300_K_per_cm3": 1.9e+20, "valence_top_at": "Γ", "distance_to_the_next_valence_band_eV": 0.08}, "structure": {"cell": {"a": 7.617, "c": 9.231}, "sites": [["K", "4b", 0, 0.5, 0], ["Al", "2a", 0, 0, 0.2043], ["Br", "2a", 0, 0, 0.955], ["Br", "8c", 0.2234, 0.2234, 0.2579]], "relaxed_in": "r²SCAN+rVV10", "starting_structure": "a calculated one from the Alexandria database"}, "ground_state": {"method": "r²SCAN+rVV10", "program": "dft", "energy_above_hull_meV_per_atom": 75, "magnetic_order": "none"}, "run_times": {"this_property": ["r²SCAN+rVV10 single point with band energies, 2 runs (8 atoms, 45 k-points): 7 s (bands at 19 k-points) and 13 s (bands at 27 k-points) on 4 vCPUs (Intel Xeon).", "r²SCAN+rVV10 single point with band energies, 4 runs (8 atoms, 45 k-points): from 16 s to 26 s (both of those: bands at 320 k-points) on 16 vCPUs (Intel Xeon), summing to 80 s.", "BoltzTraP2, band interpolation and Boltzmann transport (8 atoms, 4 bands, 420 irreducible k-points): 10 s on 4 vCPUs (AMD EPYC).", "Together these used 23 vCPU-minutes."]}}